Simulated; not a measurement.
{"formula": "BaZnP2", "space_group": "I4/mmm", "property": "relaxed structure and formation energy", "method": {"name": "r²SCAN", "program": "dft", "known_error": "On compounds other than oxides and halides in our tests, it missed measured formation enthalpies by 0.06 eV per atom and volumes by 1.6% on average. Its competing phases and elements may have used any of our builds. Put on one zero, their energies agreed within 0.13 meV per atom in nine of ten, but about one magnetic run in fifty ended in another state."}, "notes": ["A learned potential took the relaxation's first steps, and DFT finished it. No distortion of lower symmetry was looked for, except any that an order of spins or orbitals brings, so the crystal may be unstable against one.", "The hull is built from a list of measured and predicted phases of these elements, in the same method. Most of those were relaxed by a learned potential and then loosely by DFT, which in a few left the potential's cell as it was.", "The states at the Fermi level are averaged over about 0.1 eV.", "A label such as P1 counts that element's sites, in the structure's order.", "The formation energy is relative to bcc Ba, hcp Zn and black P (measured enthalpies usually start from red P or else from white P, which lies higher).", "Our list of phases has no other structure of this formula, so none was compared."], "values": {"formation_energy_eV_per_atom": -0.738, "energy_above_hull_meV_per_atom": 165, "cohesive_energy_eV_per_atom": 3.31, "band_gap_eV": 0.0, "states_at_fermi_level_per_eV_per_atom": 0.15, "unenhanced_sommerfeld_coefficient_mJ_per_K2_per_mol_of_atoms": 0.36, "density_g_per_cm3": 4.82, "volume_Å3_per_atom": 22.77, "magnetic_order": "none", "dimensions_of_bonding": 3, "is_polar": false, "nearest_neighbours_Å": {"Zn–P": 2.45, "P–P": 2.8, "Ba–P": 3.25}, "neighbours": {"Ba": "8 P (4 at 3.25 and 4 at 3.31 Å)", "Zn": "4 P at 2.45 Å and 4 Zn at 2.80 Å [ZnP₄ tetrahedron]", "P1": "4 P at 2.80 Å and 4 Ba at 3.25 Å", "P2": "4 Zn at 2.45 Å and 4 Ba at 3.31 Å"}, "shortest_distances_of_other_pairs_Å": {"Ba–Zn": 3.78, "Ba–Ba": 3.96}, "lowest_mixture_of_other_formulas": [{"formula": "BaZn2P2", "space_group": "Pnma", "share_of_atoms": 0.625, "formation_energy_eV_per_atom": -0.845, "structure_is_by_analogy": true}, {"formula": "BaP2", "space_group": "P2_1/c", "share_of_atoms": 0.375, "formation_energy_eV_per_atom": -1.002, "structure_is_from": "the Materials Project"}], "energy_above_that_mixture_meV_per_atom": 165}, "structure": {"cell": {"a": 3.963, "c": 23.203}, "sites": [["Ba", "4e", 0, 0, 0.1113], ["Zn", "4d", 0, 0.5, 0.25], ["P", "4c", 0, 0.5, 0], ["P", "4e", 0, 0, 0.3124]], "relaxed_in": "r²SCAN", "before_relaxation": {"source": "a guess, made by putting other elements into another crystal's structure, and relaxing or resizing it with learned potentials", "space_group": "I4/mmm", "cell": {"a": 3.963, "c": 23.051}, "sites": [["Ba", "4e", 0, 0, 0.1109], ["Zn", "4d", 0, 0.5, 0.25], ["P", "4c", 0, 0.5, 0], ["P", "4e", 0, 0, 0.3127]]}}, "notes_on_the_results": {"notes": ["Through its 8 P, Ba shares faces with 5 Ba, edges with 4 Zn, and corners with 8 Ba and 8 Zn. Through its 4 P, Zn shares edges with 4 Ba and 4 Zn, and corners with 8 Ba and 4 Zn (Zn–P–Zn 108°).", "The relaxed crystal is itself among the listed phases, one built by analogy with a form of BaZnBi₂.", "No moments survive from a start with parallel spins.", "It has no gap, as the valence and conduction bands overlap, by at least 0.31 eV."]}, "run_times": {"relaxation_and_ground_state": ["The learned potential PET-MAD, first guess at the structure, which DFT may not use (8 atoms): 14 s on 4 vCPUs (AMD EPYC).", "r²SCAN single point, 4 runs (8 atoms): from 8 s (243 k-points, light settings) to 16 s (675 k-points) on 4 vCPUs (AMD EPYC), summing to 42 s.", "r²SCAN relaxation, 2 runs (8 atoms): 11 s (200 k-points, 3 steps) and 13 s (128 k-points, 5 steps) on 4 vCPUs (AMD EPYC).", "r²SCAN single point with band energies, 3 runs (8 atoms, 256 k-points): from 13 s (bands at 41 k-points) to 19 s (bands at 119 k-points) on 4 vCPUs (AMD EPYC), summing to 46 s.", "r²SCAN single point with band energies (8 atoms, 256 k-points, bands at 461 k-points): 8 s on 16 vCPUs (AMD EPYC).", "Together these used 11 vCPU-minutes."]}}